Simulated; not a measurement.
{"material": "amorphous Hf₈₃W₁₇ oxide", "nominal_atomic_percent": {"Hf": 26.18, "O": 68.45, "W": 5.36}, "how_its_cells_were_made": "The learned potential PET-MAD-S 1.6 cooled 6 melts of about 99 atoms (starting temperature 4300 to 4500 K) at 95 to 99 K/ps, with its pressure corrected to DFT's, to 45% of their starting temperature, and then to 300 K in a few ps. VASP, in r²SCAN+rVV10 without spin, then relaxed each glass's atoms and volume at 0 K. Springs kept the hot anions from pairing. So fast a quench leaves more disorder than a real glass has, and the composition may really crystallise or unmix.", "cell": "Number 6 of 6. One cell's values scatter about the glass's.", "atoms_in_the_cell": {"Hf": 26, "O": 67, "W": 5}, "structure": {"method": "A learned potential's quench, last relaxed in r²SCAN+rVV10 by our DFT code.", "cubic_cell_side_angstrom": 11.075, "positions_angstrom": {"Hf": [[3.35, 4.56, 6.41], [8.5, 4.44, 9.44], [4.13, 7.17, 4.6], [9.56, 1.23, 8.53], [10.06, 7.28, 5.08], [9.11, 9.78, 3.12], [7.75, 7.73, 0.17], [7.16, 6.98, 3.4], [1.9, 10.78, 8.41], [2.68, 3.27, 9.2], [1.3, 9.81, 5.23], [6.7, 4.31, 5.81], [0.72, 2.01, 6.22], [6.06, 4.35, 0.94], [8.64, 9.71, 6.52], [0.2, 7.71, 10.66], [0.51, 4.46, 0.32], [8.85, 2.09, 1.17], [1.24, 7.56, 2.77], [5.75, 5.79, 8.92], [10.38, 4.5, 3.58], [1.55, 1.25, 3.11], [2.88, 4.2, 2.87], [9.14, 1.7, 4.51], [2.81, 7.59, 8.09], [4.78, 9.58, 10.28]], "O": [[10.56, 9.84, 1.48], [1.67, 2.61, 10.93], [3.17, 5.26, 4.55], [2.07, 9.1, 7.05], [0.8, 3.92, 2.33], [4.0, 4.66, 8.53], [0.64, 7.52, 8.68], [9.65, 3.73, 0.1], [8.86, 5.81, 4.16], [8.67, 0.56, 2.52], [1.62, 5.78, 7.18], [1.72, 8.18, 0.93], [4.76, 4.28, 2.4], [1.86, 0.34, 6.41], [10.54, 9.06, 6.15], [4.58, 0.21, 0.33], [3.97, 6.51, 6.65], [8.88, 10.53, 8.25], [2.22, 10.62, 3.64], [2.12, 2.7, 4.41], [6.68, 10.57, 6.3], [10.61, 3.37, 5.1], [0.38, 6.2, 4.06], [8.75, 10.8, 4.84], [6.07, 5.89, 4.75], [3.01, 1.12, 9.41], [8.25, 2.53, 9.08], [10.1, 4.21, 8.04], [0.1, 6.32, 1.24], [1.22, 4.59, 9.43], [9.79, 1.51, 6.54], [2.28, 8.12, 4.49], [5.47, 7.94, 3.39], [8.03, 8.46, 2.12], [6.65, 9.13, 10.57], [4.26, 2.97, 10.81], [6.52, 4.24, 10.04], [4.91, 7.78, 8.71], [4.61, 8.81, 5.91], [0.11, 0.8, 4.49], [1.96, 0.17, 0.87], [7.03, 2.68, 1.16], [7.27, 8.31, 7.3], [8.36, 8.31, 4.66], [4.89, 5.92, 10.98], [2.15, 3.12, 7.24], [7.16, 6.0, 1.56], [7.12, 4.99, 7.62], [9.77, 0.87, 10.69], [0.52, 1.32, 8.35], [7.57, 6.42, 9.76], [10.31, 5.91, 9.91], [9.49, 8.37, 10.74], [4.3, 8.29, 0.7], [9.21, 3.08, 2.87], [2.92, 9.3, 9.39], [3.08, 6.62, 2.53], [10.89, 8.77, 3.69], [3.19, 2.16, 2.06], [7.65, 2.77, 5.12], [5.11, 10.44, 8.43], [0.54, 10.16, 9.93], [4.98, 3.56, 6.11], [2.55, 4.98, 0.84], [11.05, 1.42, 1.69], [10.01, 6.46, 6.88], [2.53, 6.8, 10.06]], "W": [[0.15, 0.01, 0.43], [3.38, 6.74, 0.57], [5.77, 9.33, 7.15], [3.36, 1.53, 0.32], [0.05, 5.73, 8.14]]}}, "density": {"method": "The volume that VASP's r²SCAN+rVV10 gave after the learned potential's quench.", "known_error": "It was 4% from the measured density (root mean square) in 45 oxide glasses and dense films.", "g_per_cm3": 8.11}, "thermal_conductivity": {"method": "Calculated by the harmonic theory of Allen and Feldman, in r²SCAN+rVV10 without spin, by our plane-wave PAW DFT code. That relaxed the cell's atoms again at its volume, to 0.003 eV/Å, and found its force constants by perturbation theory, at 500 eV and Γ. They were interpolated to 4×4×4 wavevectors, with the long-ranged forces of the Born charges. A mode's diffusivity sums its couplings to the others by the heat flux, and we gave that sum's delta function a Gaussian's standard deviation of 1.1 meV, which is four spacings of the lower half of the modes. The modes have Bose–Einstein statistics, and the structure is frozen at every temperature. Anharmonicity, the long free paths of sound waves, any electrons' heat and a film's interfaces are left out.", "known_error": "It usually reads low, and it failed its check on films. For about 55 bulk oxide glasses at room temperature, it gave a median 0.8 of the measured value, and 0.65 to 1.1 for eight in ten. About a quarter of those were measured as diffusivities, which we multiplied by our own heat capacities. For 19 oxide and nitride films the median was 0.8 too, but that range was 0.5 to 1.6, and it predicted the changes between one laboratory's films no better than assuming none. In–Zn and In–Ga–Zn oxides read 0.45 to 0.75, and no oxide of Hf or Zr could be checked. Other temperatures are nearly unchecked, and the cold values can be much lower still, as Si₃N₄'s was at 100 K.", "at_300_k_w_per_m_k": 0.64, "along_x_y_and_z_at_300_k_w_per_m_k": [0.604, 0.607, 0.707], "by_temperature_w_per_m_k": {"100 K": 0.329, "150 K": 0.438, "200 K": 0.524, "250 K": 0.59, "300 K": 0.64, "400 K": 0.704, "500 K": 0.742, "600 K": 0.765}}, "dielectric_response": {"method": "Perturbation theory in r²SCAN+rVV10 by our DFT code, on a shifted 2×2×2 mesh, with the ions' part from the harmonic modes at Γ. One soft mode can dominate that part in a cell.", "known_error": "These weren't themselves checked against measurements. In 356 oxide cells both constants were a median 2% above those of a method in VASP, whose static constant erred by about 25% against measured oxides. That one was 1.6 to 1.8 times too high for five of nine films with much La or Zr, and only 0.4 to 0.6 of the four highest measured constants, those of Nb₂O₅, SrTa₂O₆, LaLuO₃ and a bismuth borate.", "electronic_dielectric_constant": 4.04, "static_dielectric_constant": 18.8, "mean_born_charges_e": {"Hf": 4.95, "O": -2.35, "W": 5.81}}, "run_times": ["r²SCAN+rVV10 relaxation, perturbation theory with a field and Allen–Feldman sums in our DFT code (98 atoms): 748 s on 16 vCPUs (AMD EPYC)."]}